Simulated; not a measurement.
{"formula": "NaCuCl3", "space_group": "P-1", "property": "relaxed structure and formation energy", "method": {"name": "r²SCAN+rVV10", "program": "dft"}, "notes": ["The hull is built from a list of measured and predicted phases of these elements, in the same method. Most of those were relaxed by a learned potential and then loosely by DFT, which in a few left the potential's cell as it was.", "In our tests the cohesive energies of 22 transition metals missed by 0.4 eV per atom on average, and a compound carries its elements' errors in proportion.", "A label such as Cl1 counts that element's sites, in the structure's order.", "The formation energy is relative to bcc Na, fcc Cu and Cl₂ molecules.", "Its gap is called direct or indirect in the zone of the magnetic cell, which is twice as large as the crystal's primitive cell and folds its bands.", "Without a U, the gap in r²SCAN+rVV10 of a compound with moments on an open d shell can be several times too narrow.", "r²SCAN+rVV10 can choose the wrong magnetic order, or give one to a crystal that really has none."], "caution": "Some of these results are doubtful; see the notes after them.", "values": {"formation_energy_eV_per_atom": -1.305, "energy_above_hull_meV_per_atom": 36, "cohesive_energy_eV_per_atom": 3.15, "band_gap_eV": 1.23, "gap_is_direct": true, "least_direct_gap_eV": 1.23, "density_g_per_cm3": 2.86, "volume_Å3_per_atom": 22.39, "magnetic_order": "antiferromagnetic", "kind_of_order_is_decided_in_this_method": true, "net_moment_μB_per_formula_unit": 0.0, "dimensions_of_bonding": 3, "is_polar": false, "nearest_neighbours_Å": {"Cu–Cl": 2.26, "Na–Cl": 2.68}, "neighbours": {"Na": "6 Cl at 2.68 to 2.93 Å [NaCl₆ octahedron, angles 71 to 118°]", "Cu": "6 Cl (4 at 2.26 to 2.29 and 2 at 2.93 to 3.06 Å) [CuCl₆ octahedron, uneven bonds, angles 84 to 96°]", "Cl1": "1 Cu at 2.26 Å and 3 Na (1 at 2.68, 1 at 2.69 and 1 at 2.86 Å)", "Cl2": "3 Cu (1 at 2.28, 1 at 2.29 and 1 at 2.93 Å, the nearest two 94° apart)", "Cl3": "2 Cu at 2.29 and 3.06 Å and 3 Na (1 at 2.74, 1 at 2.79 and 1 at 2.93 Å)"}, "shortest_distances_of_other_pairs_Å": {"Cu–Cu": 3.34, "Na–Cu": 3.39, "Na–Na": 3.72}, "lowest_mixture_of_other_formulas": [{"formula": "CuCl2", "space_group": "C2/m", "share_of_atoms": 0.6, "formation_energy_eV_per_atom": -0.804, "structure_is_from": "the Materials Project"}, {"formula": "NaCl", "space_group": "Fm-3m", "share_of_atoms": 0.4, "formation_energy_eV_per_atom": -2.147, "structure_is_from": "the Materials Project"}], "energy_above_that_mixture_meV_per_atom": 36}, "structure": {"cell": {"a": 3.906, "b": 6.842, "c": 8.948, "alpha": 101.89, "beta": 103.11, "gamma": 97.53}, "sites": [["Na", "2i", 0.2656, 0.2837, 0.0574], ["Cu", "2i", 0.0821, 0.861, 0.34], ["Cl", "2i", 0.1036, 0.4677, 0.7971], ["Cl", "2i", 0.2257, 0.193, 0.4784], ["Cl", "2i", 0.3695, 0.9378, 0.1568]], "relaxed_in": "r²SCAN+rVV10", "before_relaxation": {"source": "a calculated one from the Alexandria database", "space_group": "P-1", "cell": {"a": 4.415, "b": 7.019, "c": 9.036, "alpha": 100.57, "beta": 101.11, "gamma": 103.72}, "sites": [["Na", "2i", 0.1921, 0.3047, 0.0924], ["Cu", "2i", 0.0394, 0.8694, 0.3319], ["Cl", "2i", 0.1773, 0.4561, 0.8116], ["Cl", "2i", 0.2243, 0.1949, 0.4803], ["Cl", "2i", 0.3169, 0.9546, 0.1556]]}}, "notes_on_the_results": {"notes": ["DFT reaches this structure both by itself and after a learned potential has taken the relaxation's first steps. No distortion of lower symmetry was looked for, except any that an order of spins or orbitals brings, so the crystal may be unstable against one.", "The crystal's relaxation moved far from the starting structure.", "Through its 6 Cl, Na shares a face with 1 Cu, edges with 6 Na, and corners with 6 Cu. Through its 6 Cl, Cu shares a face with 1 Na, edges with 4 Cu, and corners with 6 Na.", "Another structure of this formula, one built by analogy with a form of KCuCl₃, in space group P2_1/c, lies 7 meV per atom below the crystal. That structure has a formation energy of −1.312 eV per atom and 20.8 Å³ per atom, and is listed with 20 atoms in its primitive cell. On its own mesh of k-points, that structure's gap is 1.2 eV in r²SCAN+rVV10 (a full calculation may find another magnetic order, and a gap that differs by about 1 eV)."], "on_the_method": {"known_error": "On compounds with a large volume per atom in our tests, it missed measured formation enthalpies by 0.06 eV per atom and volumes by 1.7% on average. Its competing phases and elements may have used any of our builds. Put on one zero, their energies agreed within 0.13 meV per atom in nine of ten, but about one magnetic run in fifty ended in another state."}}, "run_times": {"relaxation_and_ground_state": ["The learned potential PET-MAD, first guess at the structure, which DFT may not use (10 atoms): 12 s on 4 vCPUs (Intel Xeon).", "r²SCAN+rVV10 single point, 26 runs (spin-polarised): from 4 s (10 atoms, 48 k-points) to 29 s (20 atoms, 108 k-points) on 16 vCPUs, summing to 4.0 min.", "r²SCAN+rVV10 single point, 9 runs (10 atoms, light settings): from 7 s (30 k-points) to 17 s (36 k-points, spin-polarised) on 4 vCPUs (Intel Xeon), summing to 2.1 min.", "r²SCAN+rVV10 relaxation, 3 runs (10 atoms, spin-polarised): from 6 s (54 k-points, 2 steps) to 38 s (84 k-points, 6 steps) on 16 vCPUs, summing to 53 s.", "r²SCAN+rVV10 single point with band energies, 2 runs (20 atoms, 108 k-points, spin-polarised): 27 s (bands at 86 k-points) and 77 s (bands at 122 k-points) on 16 vCPUs.", "Together these used 1.9 vCPU-hours."]}}